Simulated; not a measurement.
{"property": "binding energies and charge levels of a defect pair", "host": "wurtzite GaN", "formula": "GaN", "space_group": "P6_3mc", "defect": "an interstitial N next to an interstitial N", "symbol": "N_i–N_i", "method": "The defects' values and the gaps are calculated by DFT, and not measured. The main ones are the hybrid HSE06's, with r²SCAN's beside them where those were obtained. The program is the DFT code, a plane-wave PAW code, at 420 eV, with one mean-value k-point in each supercell. In every functional the cell is held at r²SCAN's lattice, and the host's sites and the distances between them are r²SCAN's. At each charge r²SCAN relaxed many starts in the small cell (sites, bonds made or broken, spins and random moves), and the best of those in the main cell. HSE06 then relaxed the best few at the charges that might be stable, with further starts where a carrier might settle on one atom. Charged cells have Kumagai and Oba's correction (Phys. Rev. B 89, 195205), by our own code, with the static permittivity. Band edges are the perfect crystal's in the same functional, a hybrid's from a coarse mesh plus r²SCAN's change to a fine one, and they aren't shifted to the measured gap. As a check of the size, r²SCAN's lowest structures were relaxed again in the large cell. There is no spin–orbit coupling, dispersion term or vibrational energy. Each run's spin is collinear and fixed. Open shells with no net spin were tried only on dangling bonds in a covalent crystal, or where some moments had turned over by themselves. Holes on separate anions were mostly tried only with parallel spins, so their net spin is undecided.", "known_error": "Against 60 measured levels of pairs, most of them in Si and none a deep one in an oxide, this method's HSE06 missed by 0.09 eV on average and by at most 0.42, so close levels or spins may be in the wrong order, and 14 of the 60 came out metastable or at or beyond a band's edge. Against 18 measured binding energies HSE06 missed by 0.21 eV on average and by at most 0.74, nearly always binding too strongly. Other functionals' values weren't checked against measurements. Levels in wide-gap oxides and nitrides are probably less sure, since they move with the share of exact exchange. The large cell moved about 95% of r²SCAN's levels and bindings by 0.09 eV or less, though it tends to move a layered host's further. Searching 61 defects again, with three times the random moves, found a lower state in HSE06 for 5 of them, by 0.2 to 0.5 eV, and at 7 of 183 stable charges.", "definitions": "The two parts are nearest neighbours of their kinds of site, and an interstitial lies beside its partner or on an atom beside it. A binding energy is the separate parts' energy less the pair's, so it's positive where they attract. At a fixed charge the parts share it in the cheapest way that their counted states allow, which may leave a hole (h⁺) or an electron (e⁻) to the crystal. At a given Fermi level each has its own stable charge, and electrons come and go at that level. A neutral defect is the lowest of its neutral state and its charged ones with their carriers given to the crystal, at the band's edge or self-trapped. Each charge has the lowest sites, shape and spin that were found for it, so a level may join states on unlike sites. Levels are thermodynamic. Stable charges, structures and unlabelled values are HSE06's. A level at or just beyond an edge is of a localised state, and may lie inside the real gap, above all where HSE06's is too narrow. Another functional's values are for the same charges, from its own valence band, and may lie outside its own gap. They're left out where no such state was obtained in it, or its lowest isn't counted. A state isn't counted if a carrier has over 30% of its weight spread on the far half of the atoms, so shallow, hydrogen-like levels are missing, and such a donor or acceptor shows as charged across the gap. Nor is one in which the host breaks down at an extreme charge, by joining its anions with more holes than the parts bring or by further atoms leaving their sites, though most that have a milder charge's shape do count, as do most pairs with v_O at +2. Such states weren't searched in full. A state's energy is its cell's less the perfect cell's, with its electrons exchanged at the valence band's top and no reservoir for its atoms. Its nearest atoms are in Å from its middle. An atom's moment is the spin in its share of the cell, which can be a neighbour's dangling bond's. A small v is a vacancy.", "notes_with_values_in_HSE06_unless_they_name_another_method": [], "band_gap_eV": {"HSE06": 3.2, "r2SCAN": 2.35}, "binding_energies": {"at_fixed_charge": [{"reaction": "N_i(+1) + N_i(+1) → N_i–N_i(+2)", "binding_eV": {"HSE06": 1.76, "r2SCAN": 1.55, "r2SCAN_in_the_large_cell": 1.59}}, {"reaction": "N_i(0) + N_i(+1) → N_i–N_i(+1)", "binding_eV": {"HSE06": 1.97, "r2SCAN": 1.74, "r2SCAN_in_the_large_cell": 1.77}}, {"reaction": "N_i(0) + N_i(0) → N_i–N_i(0)", "binding_eV": {"HSE06": 1.65, "r2SCAN": 1.62, "r2SCAN_in_the_large_cell": 1.62}}], "by_fermi_level_in_HSE06": [{"fermi_level": "the valence band's top", "reaction": "N_i(+3) + N_i(+3) + 4 e⁻ → N_i–N_i(+2)", "binding_eV": {"HSE06": 1.06}}, {"fermi_level": "mid-gap", "reaction": "N_i(+1) + N_i(+1) → N_i–N_i(+2)", "binding_eV": {"HSE06": 1.76}}, {"fermi_level": "the conduction band's bottom", "reaction": "N_i(-1) + N_i(-1) → N_i–N_i(0) + 2 e⁻", "binding_eV": {"HSE06": 0.46}}], "between_neutral_defects_in_HSE06": {"binding_eV": {"HSE06": 1.65}, "with_their_carriers_in_the_crystal": []}}, "stable_charges_in_HSE06": [2, 1, 0], "charge_transition_levels": [{"transition": "(+2/+1)", "above_valence_band_eV": {"HSE06": 1.79, "r2SCAN": 1.29, "r2SCAN_in_the_large_cell": 1.29}, "below_conduction_band_in_HSE06_eV": 1.41}, {"transition": "(+1/0)", "above_valence_band_eV": {"HSE06": 2.31, "r2SCAN": 1.6, "r2SCAN_in_the_large_cell": 1.63}, "below_conduction_band_in_HSE06_eV": 0.88}], "levels_at_or_just_beyond_an_edge_in_HSE06": [{"transition": "(0/-1)", "above_valence_band_eV": {"HSE06": 3.2, "r2SCAN": 2.61, "r2SCAN_in_the_large_cell": 2.62}, "below_conduction_band_in_HSE06_eV": 0.0}], "parts_alone": {"N_i": {"stable_charges_in_HSE06": [3, 2, 1, 0, -1], "charge_transition_levels": [{"transition": "(+3/+2)", "above_valence_band_eV": {"HSE06": 0.02, "r2SCAN": -0.53, "r2SCAN_in_the_large_cell": -0.51}, "below_conduction_band_in_HSE06_eV": 3.18}, {"transition": "(+2/+1)", "above_valence_band_eV": {"HSE06": 0.33, "r2SCAN": -0.17, "r2SCAN_in_the_large_cell": -0.16}, "below_conduction_band_in_HSE06_eV": 2.86}, {"transition": "(+1/0)", "above_valence_band_eV": {"HSE06": 1.99, "r2SCAN": 1.48, "r2SCAN_in_the_large_cell": 1.48}, "below_conduction_band_in_HSE06_eV": 1.2}, {"transition": "(0/-1)", "above_valence_band_eV": {"HSE06": 2.6, "r2SCAN": 2.05, "r2SCAN_in_the_large_cell": 2.05}, "below_conduction_band_in_HSE06_eV": 0.6}]}}, "states": [{"method": "HSE06", "charge": 2, "stable_for_fermi_levels_eV": [0.0, 1.79], "net_spin_μB": 0, "structure": "One N lies between the sites, with 2 N at 1.26 to 1.36 Å and 1 Ga at 1.94 Å. One N lies 0.99 Å from a 4-fold site of Ga, with 2 N at 1.26 to 1.33 Å and 1 Ga at 1.91 Å. Those two atoms are 1.26 Å apart. Of the host's other atoms, these have drawn apart: Ga–N from 1.95 to 3.03 Å and Ga–N from 1.95 to 2.92 Å.", "energy_eV": {"HSE06": -763.869}, "of_which_Kumagai_Oba_correction_eV": 0.876, "nearest_atoms": ["N -0.06 0.03 0.63", "N 0.06 -0.03 -0.63", "N 1.06 -0.61 -1.29", "N -1.19 0.69 0.97", "Ga -1.56 0.90 -1.01", "Ga 1.20 -0.69 1.92", "Ga 0.89 -2.53 -0.72", "Ga 2.64 0.49 -0.71", "N 0.88 -2.44 1.21", "N 2.56 0.45 1.21"], "next_state_found": {"method": "HSE06", "higher_by_eV": {"HSE06": 1.94}, "net_spin_μB": 2, "structure": "One N lies between the sites, with 2 N at 1.33 to 1.43 Å and 1 Ga at 1.91 Å. One N lies 0.98 Å from a 4-fold site of N, with 2 N at 1.33 to 1.43 Å and 1 Ga at 1.90 Å. Those two atoms are 1.43 Å apart. Of the host's other atoms, these have drawn apart: Ga–N from 1.95 to 2.90 Å and Ga–N from 1.95 to 2.92 Å. Its largest moments, in μB, are 0.53 on N, 0.42 on N, 0.41 on N and 0.27 on N."}}, {"method": "HSE06", "charge": 1, "stable_for_fermi_levels_eV": [1.79, 2.31], "net_spin_μB": 1, "structure": "One N lies between the sites, with 2 N at 1.34 to 1.39 Å and 1 Ga at 1.85 Å. One N lies between the sites, with 2 N at 1.34 to 1.39 Å and 1 Ga at 1.88 Å. Those two atoms are 1.34 Å apart. Of the host's other atoms, these have drawn apart: Ga–N from 1.95 to 2.99 Å and Ga–N from 1.95 to 2.91 Å. Its largest moments, in μB, are 0.39 on N and 0.35 on N.", "energy_eV": {"HSE06": -762.083}, "of_which_Kumagai_Oba_correction_eV": 0.265, "nearest_atoms": ["N 0.15 0.12 -0.64", "N -0.15 -0.12 0.64", "N 1.04 -0.66 -1.34", "N -1.26 0.65 0.96", "Ga -1.51 0.86 -1.01", "Ga 1.13 -0.74 1.87", "Ga 2.57 0.42 -0.76", "N 0.88 -2.52 1.19", "Ga -2.57 -0.51 1.80"], "next_state_found": {"method": "HSE06", "higher_by_eV": {"HSE06": 1.36}, "net_spin_μB": 1, "structure": "One N lies between the sites, with 1 N at 1.21 Å and 2 Ga at 2.16 to 2.25 Å. One N lies 0.82 Å from a 4-fold site of N, with 2 N at 1.21 to 1.35 Å and 1 Ga at 1.93 Å. Those two atoms are 1.21 Å apart. Of the host's other atoms, these have drawn apart: Ga–N from 1.95 to 3.11 Å. Its largest moments, in μB, are 0.62 on N and 0.19 on N."}}, {"method": "HSE06", "charge": 0, "stable_for_fermi_levels_eV": [2.31, 3.2], "net_spin_μB": 0, "structure": "One N lies between the sites, with 1 N at 1.22 Å and 2 Ga at 1.94 to 2.04 Å. One N lies 0.79 Å from a 4-fold site of N, with 2 N at 1.22 to 1.34 Å and 1 Ga at 1.90 Å. Those two atoms are 1.22 Å apart. Of the host's other atoms, these have drawn apart: Ga–N from 1.95 to 3.02 Å.", "energy_eV": {"HSE06": -759.769}, "of_which_Kumagai_Oba_correction_eV": 0, "nearest_atoms": ["N 0.27 0.25 -0.49", "N -0.27 -0.25 0.49", "N -1.58 0.04 0.59", "Ga 0.97 -1.35 1.41", "Ga -1.10 -0.10 -1.82", "Ga 2.07 -0.23 -1.33", "N 0.54 -1.23 -2.21", "Ga -1.19 1.83 1.26", "Ga 0.50 2.50 -1.40", "N 2.38 -0.28 0.67", "N 0.50 2.54 0.59", "N -1.12 1.77 -2.21"], "next_state_found": {"method": "HSE06", "higher_by_eV": {"HSE06": 0.05}, "net_spin_μB": 0, "structure": "One N lies between the sites, with 1 N at 1.22 Å and 3 Ga at 1.84 to 2.30 Å. One N lies 0.71 Å from a 4-fold site of N, with 2 N at 1.22 to 1.32 Å and 1 Ga at 1.88 Å. Those two atoms are 1.22 Å apart. Of the host's other atoms, these have drawn apart: Ga–N from 1.95 to 2.56 Å and Ga–N from 1.95 to 3.09 Å."}}, {"method": "HSE06", "charge": -1, "stable_for_fermi_levels_eV": null, "net_spin_μB": 1, "structure": "One N lies between the sites, with 1 N at 1.31 Å and 3 Ga at 1.93 to 2.19 Å. One N lies 0.90 Å from a 4-fold site of N, with 2 N at 1.31 to 1.41 Å and 2 Ga at 1.85 to 2.21 Å. Those two atoms are 1.31 Å apart. Of the host's other atoms, these have drawn apart: Ga–N from 1.95 to 3.00 Å. Its largest moments, in μB, are 0.40 on N and 0.30 on N.", "energy_eV": {"HSE06": -756.571}, "of_which_Kumagai_Oba_correction_eV": 0.065}, {"method": "HSE06", "charge": -2, "stable_for_fermi_levels_eV": null, "net_spin_μB": 0, "structure": "One N lies between the sites, with 1 N at 1.42 Å and 3 Ga at 1.96 to 1.98 Å. One N lies 0.86 Å from a 4-fold site of N, with 2 N at 1.42 to 1.43 Å and 2 Ga at 1.90 Å. Those two atoms are 1.42 Å apart. Of the host's other atoms, these have drawn apart: Ga–N from 1.95 to 2.68 Å and Ga–N from 1.95 to 2.65 Å.", "energy_eV": {"HSE06": -753.023}, "of_which_Kumagai_Oba_correction_eV": 0.464}], "search": {"charges_tried": [-4, -3, -2, -1, 0, 1, 2, 3, 4], "r2SCAN_relaxations_in_the_small_cell": 525, "r2SCAN_relaxations_in_the_main_cell": 61, "HSE06_relaxations": 22}, "host_crystal": {"lattice": "relaxed in r²SCAN", "primitive_cell_Å": ["3.1830 0.0000 0.0000", "-1.5915 2.7566 0.0000", "0.0000 0.0000 5.1833"], "atoms_Å": ["Ga 0.0000 1.8377 0.0001", "Ga 1.5915 0.9189 2.5917", "N 0.0000 1.8377 1.9530", "N 1.5915 0.9189 4.5447"], "static_permittivity_in_r2SCAN_xx_yy_zz": [9.6, 9.6, 10.6], "supercells": {"small": {"atoms": 72, "nearest_image_Å": 9.9}, "main": {"atoms": 156, "nearest_image_Å": 12.6, "matrix": [[3, -1, 1], [-2, -3, 2], [1, -2, -2]], "k_point": [0.23, 0.27, 0.25]}, "large": {"atoms": 312, "nearest_image_Å": 16.4}}}, "run_times": ["search of many r²SCAN relaxations, four at a time, in the small cell, 12 runs (73 to 74 atoms): 894 to 1,670 s each on 16 vCPUs (AMD EPYC).", "r²SCAN relaxation, in the main cell, 62 runs: 49 to 270 s each on 8 vCPUs (AMD EPYC, Intel Xeon).", "HSE06 band edges, in the primitive cell (4 atoms): 11 s on 32 vCPUs (AMD EPYC).", "r²SCAN band edges, in the primitive cell, 2 runs (4 atoms): 6 to 9 s each on 32 vCPUs (AMD EPYC).", "HSE06 relaxation, in the main cell, 23 runs: 6 to 24 s each on one H100.", "r²SCAN relaxation, in the large cell: 58 s on 32 vCPUs (AMD EPYC).", "r²SCAN relaxation, in the large cell, 5 runs: 6 to 10 s each on one H100."]}